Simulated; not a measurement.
{"formula": "Hf3O3N2", "space_group": "Cmcm", "property": "point defect", "of": {"defect": "Nb on Hf's site", "site": ["Hf", "8f", 0, 0.1438, 0.5571]}, "method": {"name": "HSE06 supercell at one k-point, with the atoms held where r²SCAN left them after a search in PBEsol, and corrected for its size", "program": "VASP 6.6.1, with our DFT code for the band gap and the permittivities, and pydefect 0.10.1 for the correction"}, "notes": ["Each charge's spin was chosen at a k-point that splits degenerate levels, and in PBEsol unless another came close there, so a higher one may be the true one. Only the nearest neighbours are listed, so longer bonds may be left out.", "The remaining notes are on the crystal's structure and ground state.", "The gap in r²SCAN is typically 20 to 30% too narrow, by our tests."], "caution": "Some of these results are doubtful; see the notes after them.", "values": {"host_band_gap_eV": 4.58, "stable_charges": [1, 0, -1, -3], "further_charges_may_be_stable": true, "transition_levels": [{"charges": "+1/0", "above_valence_band_eV": 3.01, "below_conduction_band_eV": 1.57}, {"charges": "0/-1", "above_valence_band_eV": 3.57, "below_conduction_band_eV": 1.01}, {"charges": "-1/-3", "above_valence_band_eV": 4.31, "below_conduction_band_eV": 0.26}]}, "structure": {"cell": {"a": 4.031, "b": 10.51, "c": 10.535}, "sites": [["Hf", "4c", 0, 0.1918, 0.25], ["Hf", "8f", 0, 0.1438, 0.5571], ["O", "4c", 0, 0.7519, 0.25], ["O", "8f", 0, 0.0436, 0.116], ["N", "8f", 0, 0.3008, 0.0789]], "relaxed_in": "r²SCAN", "starting_structure": "a calculated one from the Materials Project"}, "ground_state": {"method": "r²SCAN", "program": "our DFT code", "energy_above_hull_meV_per_atom": 25, "magnetic_order": "none"}, "notes_on_the_results": {"notes": ["Charges from +1 to −3 were calculated, in a supercell of 80 atoms whose images lie 10.5 Å apart. There, at one mean-value k-point, away from Γ, VASP relaxed 23 defect structures with PBEsol, and then, with r²SCAN, the best at each charge that the defect held. A relaxation stops, often at its first step in the second functional, once it is predicted to gain under 4 meV more in the first or 8 meV in the second, and that gain is counted. One that runs out of steps may have up to 50 meV left. The size correction (after Kumagai and Oba) uses a static permittivity of 12 to 22 by axis. Of two sites it is on the one that is lowest at a charge of +1, by 0.47 eV in PBEsol. Its other charges were started only there, and on another site its levels may differ.", "VASP then ran HSE06 on five of the defect's structures and on the perfect cell, with the atoms held. Those are the states that were stable in r²SCAN or might become so, with any other spin that lay lowest in PBEsol but that neither of the two could hold, and the hybrid hasn't tested any other charge. The valence-band top is the perfect cell's highest level, moved by r²SCAN's step from its k-point to the true top, and the gap of 4.6 eV is HSE06's by our DFT code. These values leave out spin–orbit coupling, which hardly changes the ground state's gap.", "As the Fermi level rises through the gap, the defect's charge goes from +1 to 0, then −1, then −3. (+1/0) lies 3.01 eV above the valence-band top and 1.57 eV below the conduction-band bottom. (0/−1) lies 3.57 eV above the valence-band top and 1.01 eV below the conduction-band bottom. (−1/−3) lies 4.31 eV above the valence-band top and 0.26 eV below the conduction-band bottom. It takes more than one electron at once, but there the charge −2 lies 0.02 eV higher, so near that a negative U isn't shown.", "Counting from the valence-band top, the study from r²SCAN's energies, in the same gap, has (+1/0) at 3.07 eV; (0/−1) at 3.52 eV; (−1/−3) at 4.18 eV.", "At a charge of +1, it has 3 N at 2.03 to 2.07 Å and 3 O at 2.05 to 2.34 Å, where Hf had 3 O at 2.06 to 2.31 Å and 3 N at 2.11 to 2.19 Å. At a charge of 0, with one unpaired electron and 88% of the atoms' spin on one Nb, it has 3 N at 2.06 to 2.23 Å and 3 O at 2.10 to 2.46 Å, where Hf had 3 O at 2.06 to 2.31 Å and 3 N at 2.11 to 2.19 Å. At a charge of −1, with two unpaired electrons and 83% of the atoms' spin on one Nb, it has 3 O at 2.11 to 2.51 Å and 3 N at 2.13 to 2.31 Å, where Hf had 3 O at 2.06 to 2.31 Å and 3 N at 2.11 to 2.19 Å. At a charge of −3, it has 2 O at 2.11 to 2.33 Å and 3 N at 2.14 to 2.46 Å, where Hf had 3 O at 2.06 to 2.31 Å and 3 N at 2.11 to 2.19 Å (of which 1 O is now 2.83 Å away), and lies 0.4 Å off the site.", "Where Nb has a partly filled d or f shell, its levels are less sure, since its structures and spins come from semilocal functionals, and a hybrid too can misplace such a shell. That near the conduction-band bottom, and at so high a charge, (−1/−3) may not lie in the gap at all, given the error of the correction for the cell's size.", "HSE06 often makes so wide a gap too narrow, by a few tenths of an eV or, in the widest, by over 2 eV, so levels may lie further from one edge or both than is given, and one just inside the true gap may be missed.", "The remaining notes are on the crystal's structure and ground state.", "The crystal lies 25 meV per atom above another structure of this formula, one from our own calculations in space group Cmc2_1."], "on_the_method": {"known_error": "Twenty donors' levels were 0.13 eV from measured ones on average, but the eight deeper than 0.1 eV were 0.3 off and the worst 1.2."}}, "run_times": {"this_property": ["Our DFT code, r²SCAN single point (16 atoms, 48 k-points): 7 s on 4 vCPUs (Intel Xeon).", "Our DFT code, HSE06 single point with band energies (16 atoms, 24 k-points, bands at 3 k-points): 56 s on 16 vCPUs (Intel Xeon).", "Our DFT code, r²SCAN single point with band energies (16 atoms, 96 k-points, bands at 4 k-points): 12 s on 4 vCPUs (Intel Xeon 6975P-C).", "Our DFT code, r²SCAN DFPT Γ-point phonons, permittivity and Born charges with their ground state (16 atoms, 48 k-points, further k-points of its own for the field's response): 60 s on 16 vCPUs (AMD EPYC).", "pydefect, finite-size charge corrections, 28 runs: 1 to 3 s each on 4 vCPUs, summing to 52 s.", "Its runs, timed or not, include those on the perfect crystal, and the semilocal search for the defect's structures."]}}